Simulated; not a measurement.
{"formula": "La4NiPt", "space_group": "P2_1/m", "property": "orbital make-up of the electronic states", "method": {"name": "r²SCAN, with Löwdin's projections of the states", "program": "our DFT code", "known_error": "In our tests on 61 crystals, our DFT code and VASP agreed within 0.05 eV on a centre and 1 point on a share nine times in ten, but another choice of orbitals often changes a share by 10 to 60% of itself, and typically moves a centre by 0.1 eV, or by 0.3 for an early metal's d and 0.7 for a metal's p."}, "notes": ["Our DFT code projects the states on free atoms' orbitals, made orthogonal by Löwdin's method, and our own script averages over energy, so counts and shares are approximate.", "The values leave out spin–orbit coupling."], "caution": "Some of these results are doubtful; see the notes after them.", "structure": {"cell": {"a": 6.527, "b": 7.198, "c": 7.856, "beta": 107.4}, "sites": [["La", "2e", 0.0526, 0.25, 0.3974], ["La", "2e", 0.0608, 0.25, 0.8826], ["La", "4f", 0.4936, 0.0022, 0.2571], ["Ni", "2e", 0.7303, 0.25, 0.5589], ["Pt", "2e", 0.7199, 0.25, 0.0532]], "relaxed_in": "r²SCAN", "starting_structure": "a calculated one from the Alexandria database"}, "values": {"filled_shells": null, "shares_at_the_fermi_level_percent": null}, "ground_state": {"method": "r²SCAN", "program": "our DFT code", "energy_above_hull_meV_per_atom": 40, "magnetic_order": "ferromagnetic", "kind_of_order_is_decided_in_this_method": false}, "notes_on_the_results": {"notes": ["A run for this analysis departs from the ground state's: a moment differs by 0.29 μB. So one of the two isn't converged, or they are in different states. For that reason its figures, which follow, don't count as the crystal's values. Filled states per atom, of the shells that this analysis covers, with their centre, and in brackets their mean energies around the 10% and the 90% mark: La 5d, 2.2 electrons at −1.55 eV (−3.78 to −0.17); La 4f, 0.2 electrons at −1.57 eV (−3.65 to −0.13); Ni 3d, 8.8 electrons at −1.97 eV (−2.17 to −1.57); Pt 5d, 8.8 electrons at −3.59 eV (−3.89 to −3.08). Energies are from the Fermi level, and states are counted down to −12 eV, or −17 for La 5d. A shell may have gaps between its marks, and a little weight in a distant band can pull either one far out. The d shell of La is wide enough to take in part of its neighbours' states, so its count can be too high. The f shell of La is empty in the free atom, so what is counted in it is mixed in from other states, and depends much on the projection.", "A run for this analysis departs from the ground state's: a moment differs by 0.29 μB. So one of the two isn't converged, or they are in different states. For that reason its figures, which follow, don't count as the crystal's values. States at the Fermi level, per eV and per atom of each element: La 5d 1.108, La 4f 0.105, Ni 3d 0.312 and Pt 5d 0.154. So the states there are 72% La 5d, 7% La 4f, 5% Ni 3d, 2% Pt 5d and 14% in other orbitals. The d shell of La is wide enough to take in part of its neighbours' states, so its share can be too high. The f shell of La is empty in the free atom, so its share depends much on the projection. All the states, of both spins, per eV and atom: 1.025 at the Fermi level. Below it they average 1.126 over 0.3 eV and 0.861 over 1.5 eV, and above it 0.919 and 1.278. Within 1.5 eV of the Fermi level, and averaged over about 0.1 eV, that density is highest (2.11) at +1.45 eV. It is lowest (0.27) at the lower end of that range.", "The remaining notes are on the crystal's structure and ground state.", "The magnetic order is undecided, since a rougher run with opposed spins, which are slight within the atomic spheres, ended near or below parallel spins and wasn't followed up. DFT often gives a metal weak moments that the real one lacks, so this one's may not be real."]}, "run_times": {"this_property": ["Our DFT code, r²SCAN single point with density of states, 4 runs (12 atoms, 891-point k-mesh for the density of states, spin-polarised): from 4.1 min (150 k-points) to 7.5 min (504 k-points) on 16 vCPUs, summing to 22 min."]}}